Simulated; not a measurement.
{"formula": "SrNiP2", "space_group": "Cmcm", "property": "orbital make-up of the electronic states", "method": {"name": "r²SCAN, with Löwdin's projections of the states", "program": "our DFT code", "known_error": "In our tests on 61 crystals, our DFT code and VASP agreed within 0.05 eV on a centre and 1 point on a share nine times in ten, but another choice of orbitals often changes a share by 10 to 60% of itself, and typically moves a centre by 0.1 eV, or by 0.3 for an early metal's d and 0.7 for a metal's p."}, "notes": ["Our DFT code projects the states on free atoms' orbitals, made orthogonal by Löwdin's method, and our own script averages over energy, so counts and shares are approximate.", "A shell's centre is the mean energy of the middle 80% of its filled states, over all its element's atoms, and its marks are the means around their 10% and 90% points. Its count includes its share of the bonds, so a formally empty shell has one too.", "Energies are from the Fermi level, and states are counted down to −12 eV, or −17 for P 3p. A shell may have gaps between its marks, so its centre is a mean and needn't be a level. Weight in a distant band can pull a mark far out, and the centre too.", "Densities of states are of both spins, and are converged to about 5%, except beside narrow peaks and in dips. Those at the Fermi level are averaged over about 0.1 eV, so beside a steep edge they take in its tail.", "The rest of the states lies in shells that aren't named, such as most elements' outer s, or in no orbital, as between the atoms. Most metals' empty p shells aren't projected on, so their neighbours' counts and shares take in part of that weight.", "The empty d shell of Sr is projected on for the shares, and not for the counts.", "The d shell of Sr is wide enough to take in part of the neighbours' states, so its weight at the Fermi level can be too high."], "values": {"filled_shells": {"Ni 3d": {"electrons_per_atom": 8.9, "centre_eV": -2.33, "lower_mark_eV": -4.2, "upper_mark_eV": -1.0}, "P 3p": {"electrons_per_atom": 3.9, "centre_eV": -3.76, "lower_mark_eV": -6.8, "upper_mark_eV": -1.0}}, "states_at_the_fermi_level_per_eV_per_atom": 0.33, "mean_states_per_eV_per_atom_in_ranges_from_the_fermi_level": {"−1.5 to 0 eV": 0.57, "−0.3 to 0 eV": 0.39, "0 to 0.3 eV": 0.26, "0 to 1.5 eV": 0.29}, "shares_at_the_fermi_level_percent": {"P 3p": 42, "Ni 3d": 37, "Sr 4d": 9, "the rest": 12}, "states_at_the_fermi_level_per_eV_per_atom_of_its_element": {"Sr 4d": 0.12, "Ni 3d": 0.49, "P 3p": 0.28}}, "structure": {"cell": {"a": 4.302, "b": 15.73, "c": 4.144}, "sites": [["Sr", "4c", 0, 0.1047, 0.25], ["Ni", "4c", 0, 0.3127, 0.25], ["P", "4c", 0, 0.4605, 0.25], ["P", "4c", 0, 0.7503, 0.25]], "relaxed_in": "r²SCAN", "starting_structure": "a calculated one from the Alexandria database"}, "ground_state": {"method": "r²SCAN", "program": "our DFT code", "energy_above_hull_meV_per_atom": 55, "magnetic_order": "none"}, "notes_on_the_results": {"notes": ["Within 1.5 eV of the Fermi level the density of states, per eV and atom and averaged over about 0.1 eV, is highest (0.89) at the lower end of that range. Within 1.5 eV of the Fermi level it is lowest (0.23) at +1.15 eV."]}, "run_times": {"this_property": ["Our DFT code, r²SCAN single point with density of states, 2 runs (8 atoms, 9×9×9 k-mesh, 16×16×16 k-mesh for the density of states): 27 to 30 s each on 16 vCPUs (AMD EPYC).", "Of these, the runs added for the analysis of the shells (methods run: r²SCAN) used 8.0 vCPU-minutes.", "Of these, the runs added for the analysis of the Fermi level (methods run: r²SCAN) used 7.2 vCPU-minutes.", "A calculation may also rest on runs that weren't added for it."]}}